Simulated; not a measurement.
{"formula": "LiSrCrF6", "space_group": "P312", "property": "effective masses", "method": {"name": "r²SCAN+U without spin–orbit coupling or phonons, as the bare bands' conductivity masses, averaged over each edge's carriers at 300 K", "program": "The DFT code and BoltzTraP2 26.3.1"}, "notes": ["A carrier's mass is the harmonic mean over directions.", "The distance to the next band is the least at one k-point, among the states within 0.1 eV of the edge.", "A density-of-states mass is that of one band with both spins which would hold as many carriers.", "The moments are held in their order, which a real crystal may have lost at 300 K. Another order, even of nearly the same energy, can halve or double a heavy mass.", "These masses can depend strongly on the U, and with the same U two codes differed by a quarter in one of our tests. Real carriers in such a crystal may hop as small polarons, which are left out.", "Coordinates of k are in the reciprocal axes of the conventional cell.", "The remaining notes are on the crystal's structure and ground state.", "In our tests on five chlorides and bromides, the gap in r²SCAN with a U was up to 1.5 eV too narrow. We have tested no fluoride, whose gap may be several eV too narrow.", "r²SCAN+U can choose the wrong magnetic order, or give one to a crystal that really has none."], "caution": "Some of these results are doubtful; see the notes after them.", "values": {"electron_mass_mₑ": 12, "electron_masses_by_direction_mₑ": {"in the ab plane": 14, "along c": 8.7}, "electron_density_of_states_mass_mₑ": 11, "effective_density_of_conduction_states_at_300_K_per_cm3": 8.9e+20, "conduction_bottom_at": "near k = (0.66, −0.31, 0.26)", "distance_to_the_next_conduction_band_of_its_spin_eV": 0.04, "distance_to_the_conduction_bottom_of_the_other_spin_eV": 0.86, "hole_mass_mₑ": 33, "hole_masses_by_direction_mₑ": {"in the ab plane": 45, "along c": 22}, "hole_density_of_states_mass_mₑ": 20, "effective_density_of_valence_states_at_300_K_per_cm3": 2.2e+21, "valence_top_at": "M", "distance_to_the_next_valence_band_of_its_spin_eV": 0.0, "distance_to_the_valence_top_of_the_other_spin_eV": 2.38}, "structure": {"cell": {"a": 5.153, "c": 5.225}, "sites": [["Li", "1a", 0, 0, 0], ["Sr", "1d", "1/3", "2/3", 0.5], ["Cr", "1e", "2/3", "1/3", 0], ["F", "6l", 0.349, 0.0408, 0.2076]], "relaxed_in": "r²SCAN+U (U = 1 eV on Cr)", "starting_structure": "a calculated one from the Alexandria database"}, "ground_state": {"method": "r²SCAN+U", "program": "dft", "energy_above_hull_meV_per_atom": 0, "magnetic_order": "ferromagnetic", "kind_of_order_is_decided_in_this_method": false}, "notes_on_the_results": {"notes": ["The remaining notes are on the crystal's structure and ground state.", "The magnetic order is undecided, since the lowest states are too close to rank with confidence.", "The gap depends on the order: in r²SCAN+U and on the same k-points, another state, with opposed spins and no net moment, has a gap that is 0.09 eV wider."], "on_the_method": {"known_error": "We have no test on magnets or on bands as narrow as its electrons' and holes', whose masses depend strongly on the functional and the U, and whose real carriers often hop as small polarons."}}, "run_times": {"this_property": ["r²SCAN+U single point with band energies, 4 runs (9 atoms, 8×8×8 k-mesh, spin-polarised): from 19 s (bands at 65 k-points) to 34 s (bands at 100 k-points) on 16 vCPUs (Intel Xeon), summing to 1.8 min.", "r²SCAN+U single point with band energies (9 atoms, 8×8×8 k-mesh, bands at 1 k-point, spin-polarised): 24 s on 4 vCPUs (AMD EPYC).", "BoltzTraP2, band interpolation and Boltzmann transport (9 atoms, 5 bands, 125 irreducible k-points): 6 s on 4 vCPUs (AMD EPYC).", "Together these used 31 vCPU-minutes."]}}